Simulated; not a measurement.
{"material": "amorphous Ge₃₈Se₄₀Te₂₂", "nominal_atomic_percent": {"Ge": 38.0, "Se": 40.0, "Te": 22.0}, "how_its_cells_were_made": "A learned potential (a NEP) cooled 6 melts of about 100 atoms (starting temperature 1200 K) at 0.7 K/ps, under 0.3 GPa, and another, PET-MAD, annealed them. VASP, in r²SCAN+rVV10 without spin, then relaxed each glass's atoms and volume at 0 K. The melts were cooled under a load, which was chosen to bring six trial glasses near their measured densities. So fast a quench leaves more disorder than a real glass has, and the composition may really crystallise or unmix.", "cell": "Number 3 of 6. One cell's values scatter about the glass's.", "atoms_in_the_cell": {"Ge": 38, "Se": 40, "Te": 22}, "structure": {"method": "A learned potential's quench, last relaxed in r²SCAN+rVV10 by our DFT code.", "cubic_cell_side_angstrom": 14.448, "positions_angstrom": {"Ge": [[8.88, 5.33, 8.0], [11.24, 13.42, 4.92], [7.22, 1.97, 14.05], [10.31, 2.31, 2.16], [1.62, 4.46, 5.37], [2.76, 5.91, 13.89], [1.42, 2.13, 9.27], [8.08, 5.98, 5.65], [2.54, 1.88, 12.8], [4.8, 1.04, 10.14], [7.73, 5.33, 2.88], [4.93, 8.31, 11.93], [7.38, 8.22, 9.39], [9.11, 13.07, 13.44], [7.08, 8.09, 0.6], [5.21, 0.33, 3.69], [8.98, 9.42, 6.12], [11.73, 7.4, 7.49], [8.03, 2.65, 5.13], [13.71, 1.55, 3.04], [10.72, 3.04, 11.74], [0.82, 6.6, 2.51], [13.21, 10.88, 10.85], [8.38, 0.28, 10.47], [5.17, 5.08, 14.09], [11.18, 14.26, 12.76], [3.1, 8.72, 5.17], [3.56, 11.85, 5.24], [12.03, 8.16, 13.4], [2.08, 13.44, 10.87], [12.05, 11.11, 7.61], [13.26, 5.44, 12.28], [0.54, 6.46, 6.28], [2.09, 13.52, 2.31], [1.05, 12.95, 13.69], [9.21, 1.55, 7.01], [4.06, 6.06, 7.81], [2.61, 1.01, 5.77]], "Se": [[11.39, 0.58, 6.65], [4.0, 10.22, 3.55], [7.25, 2.1, 11.6], [4.15, 6.66, 5.33], [11.8, 1.78, 13.79], [10.32, 9.68, 12.61], [10.14, 3.28, 8.35], [3.09, 3.78, 7.08], [7.32, 1.35, 3.25], [5.36, 13.39, 5.63], [1.88, 7.79, 0.78], [5.03, 9.1, 9.72], [1.96, 4.58, 2.99], [4.45, 13.4, 1.88], [11.23, 5.91, 13.49], [10.67, 7.9, 5.44], [0.75, 8.17, 4.48], [13.68, 7.75, 11.71], [7.03, 8.16, 6.73], [1.18, 11.6, 1.31], [8.91, 13.04, 4.63], [7.61, 0.25, 8.24], [12.34, 14.04, 2.86], [1.61, 13.25, 4.64], [6.44, 4.04, 6.1], [13.28, 9.1, 8.05], [3.06, 6.85, 11.69], [3.74, 2.1, 3.91], [13.11, 12.62, 9.08], [1.01, 1.05, 1.46], [12.57, 11.52, 5.34], [12.9, 5.48, 6.71], [3.37, 3.07, 10.7], [4.01, 14.14, 12.18], [9.94, 3.77, 4.27], [10.78, 0.66, 10.49], [7.79, 14.27, 0.54], [10.33, 6.82, 9.27], [12.82, 3.88, 10.58], [12.62, 3.43, 2.14]], "Te": [[4.76, 2.47, 0.37], [7.74, 12.39, 11.36], [4.09, 10.02, 13.73], [6.58, 10.63, 0.3], [9.53, 10.95, 8.13], [2.72, 10.3, 7.18], [9.14, 7.55, 2.08], [0.23, 0.78, 11.39], [8.73, 3.96, 0.43], [12.77, 9.09, 1.31], [1.69, 7.32, 8.4], [7.25, 7.2, 12.6], [1.47, 10.99, 11.62], [6.9, 5.49, 9.66], [8.67, 10.65, 3.81], [5.35, 6.6, 1.91], [9.88, 10.96, 0.38], [2.67, 14.14, 8.45], [0.1, 2.19, 5.54], [12.88, 12.31, 13.22], [12.68, 6.56, 2.39], [0.73, 4.25, 13.67]]}}, "density": {"method": "The volume that VASP's r²SCAN+rVV10 gave after the learned potential's quench.", "known_error": "It was about 4% under the measured density in 32 chalcogenide glasses and films.", "g_per_cm3": 4.8}, "thermal_conductivity": {"method": "Calculated by the harmonic theory of Allen and Feldman, in r²SCAN+rVV10 without spin, by our plane-wave PAW DFT code. That relaxed the cell's atoms again at its volume, to 0.003 eV/Å, and found its force constants by perturbation theory, at 300 eV and Γ. They were interpolated to 4×4×4 wavevectors, with the long-ranged forces of the Born charges. A mode's diffusivity sums its couplings to the others by the heat flux, and we gave that sum's delta function a Gaussian's standard deviation of 0.36 meV, which is four spacings of the lower half of the modes. The modes have Bose–Einstein statistics, and the structure is frozen at every temperature. Anharmonicity, the long free paths of sound waves, any electrons' heat and a film's interfaces are left out.", "known_error": "It usually reads low, and it failed its check on changes. For about 35 chalcogenide glasses and films at room temperature, it gave a median of about 0.75 of the measured value, and 0.6 to 1.15 for eight in ten. Most bulk selenides read about 0.7, as did Ge₂Sb₂Te₅, the best-measured film, while one laboratory's films and two Te-rich glasses mostly read high. It followed the changes among bulk Ge–Ga–Se glasses, but among like tellurides it did worse than assuming none. Other temperatures are unchecked, and many such glasses soften or crystallise below 600 K.", "at_300_k_w_per_m_k": 0.149, "along_x_y_and_z_at_300_k_w_per_m_k": [0.146, 0.161, 0.139], "by_temperature_w_per_m_k": {"100 K": 0.135, "150 K": 0.143, "200 K": 0.146, "250 K": 0.148, "300 K": 0.149, "400 K": 0.15, "500 K": 0.15, "600 K": 0.15}}, "dielectric_response": {"method": "Perturbation theory in r²SCAN+rVV10 by our DFT code, on one shifted k-point, with the ions' part from the harmonic modes at Γ. One soft mode can dominate that part in a cell.", "known_error": "These weren't checked against measurements, and defect levels in a quenched cell's gap can inflate them. In 99 chalcogenide cells the electronic constant was a median 6% above that of a method in VASP, and the static one 9%. In this cell, the program warned that the k-points may be too few for this response.", "electronic_dielectric_constant": 10.5, "static_dielectric_constant": 16.7, "mean_born_charges_e": {"Ge": 2.33, "Se": -1.67, "Te": -0.98}}, "run_times": ["r²SCAN+rVV10 relaxation, perturbation theory with a field and Allen–Feldman sums in our DFT code (100 atoms): 1,037 s on 16 vCPUs (AMD EPYC)."]}